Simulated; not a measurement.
{"material": "amorphous Hf₄₄Zr₃₈Y₁₈ oxide", "nominal_atomic_percent": {"Hf": 15.12, "O": 65.64, "Y": 6.19, "Zr": 13.06}, "how_its_cells_were_made": "The learned potential PET-MAD-S 1.6 cooled 6 melts of about 99 atoms (starting temperature 4000 to 4500 K) at 95 to 290 K/ps, with its pressure corrected to DFT's, to 45% of their starting temperature, and then to 300 K in a few ps. VASP, in r²SCAN+rVV10 without spin, then relaxed each glass's atoms and volume at 0 K. Springs kept the hot anions from pairing. So fast a quench leaves more disorder than a real glass has, and the composition may really crystallise or unmix.", "cell": "Number 5 of 6. One cell's values scatter about the glass's.", "atoms_in_the_cell": {"Hf": 15, "O": 65, "Y": 6, "Zr": 13}, "structure": {"method": "A learned potential's quench, last relaxed in r²SCAN+rVV10 by our DFT code.", "cubic_cell_side_angstrom": 10.724, "positions_angstrom": {"Hf": [[0.06, 0.31, 10.27], [2.43, 2.95, 9.32], [5.33, 4.8, 10.08], [2.85, 5.93, 7.62], [4.72, 0.98, 4.25], [2.19, 5.22, 1.71], [8.65, 2.85, 0.28], [0.18, 5.4, 9.84], [5.29, 2.64, 7.82], [6.47, 2.97, 2.53], [5.08, 5.92, 2.36], [7.88, 4.35, 7.81], [8.07, 6.22, 0.37], [7.7, 10.36, 0.5], [9.0, 1.3, 3.83]], "O": [[1.45, 6.91, 8.85], [1.21, 4.48, 8.27], [9.48, 6.84, 9.69], [6.98, 4.34, 0.81], [6.64, 3.4, 9.16], [6.08, 10.32, 9.81], [9.84, 8.08, 7.1], [10.45, 1.99, 0.76], [9.23, 4.16, 9.54], [4.36, 2.18, 5.99], [4.78, 10.29, 6.14], [9.26, 2.95, 7.23], [2.86, 9.41, 8.01], [1.9, 2.02, 7.57], [4.33, 2.82, 10.09], [1.17, 10.09, 6.22], [5.96, 6.59, 0.64], [1.35, 3.67, 2.7], [1.76, 7.32, 6.47], [5.95, 8.25, 7.96], [0.83, 6.2, 2.97], [6.07, 9.25, 1.35], [6.13, 4.73, 3.52], [8.67, 5.78, 3.82], [10.51, 8.31, 4.15], [2.06, 1.27, 10.52], [5.39, 7.57, 3.35], [7.45, 8.15, 5.05], [7.98, 9.79, 7.84], [6.28, 4.01, 6.63], [4.28, 6.33, 6.21], [10.09, 2.92, 4.5], [2.71, 0.59, 4.61], [1.08, 6.63, 0.57], [4.05, 6.69, 9.44], [6.78, 1.57, 0.94], [4.56, 2.7, 3.23], [3.79, 0.44, 2.18], [2.94, 8.38, 4.25], [3.41, 5.47, 3.5], [9.66, 9.8, 0.61], [8.31, 6.09, 6.92], [4.34, 0.9, 8.38], [3.39, 7.18, 1.52], [9.67, 5.08, 1.1], [8.59, 2.97, 2.44], [6.99, 5.92, 9.19], [0.14, 0.54, 3.29], [1.72, 9.36, 2.16], [1.03, 9.2, 9.99], [1.63, 4.15, 0.02], [6.87, 1.38, 7.41], [8.34, 7.59, 1.89], [5.42, 9.88, 3.78], [4.12, 4.7, 1.02], [9.11, 0.46, 5.57], [0.05, 5.47, 5.27], [3.96, 4.27, 8.29], [3.89, 9.26, 0.09], [10.6, 0.06, 8.31], [6.84, 1.68, 4.02], [7.6, 8.34, 10.19], [8.17, 10.46, 2.6], [8.71, 1.08, 9.87], [2.43, 4.69, 5.89]], "Y": [[10.57, 8.08, 1.83], [4.59, 4.26, 5.14], [5.09, 8.16, 5.51], [1.67, 1.63, 2.13], [0.56, 3.49, 6.31], [4.48, 0.75, 0.09]], "Zr": [[2.91, 0.37, 6.82], [5.99, 10.32, 7.79], [0.9, 8.82, 7.82], [5.57, 8.19, 10.11], [1.93, 6.39, 4.72], [3.89, 9.06, 2.4], [8.15, 7.75, 8.23], [9.26, 7.0, 5.28], [10.04, 4.53, 3.23], [2.46, 7.88, 10.4], [7.16, 8.79, 3.14], [8.91, 0.88, 7.46], [1.23, 9.8, 4.24]]}}, "density": {"method": "The volume that VASP's r²SCAN+rVV10 gave after the learned potential's quench.", "known_error": "It was 4% from the measured density (root mean square) in 45 oxide glasses and dense films.", "g_per_cm3": 7.32}, "thermal_conductivity": {"method": "Calculated by the harmonic theory of Allen and Feldman, in r²SCAN+rVV10 without spin, by our plane-wave PAW DFT code. That relaxed the cell's atoms again at its volume, to 0.003 eV/Å, and found its force constants by perturbation theory, at 500 eV and Γ. They were interpolated to 4×4×4 wavevectors, with the long-ranged forces of the Born charges. A mode's diffusivity sums its couplings to the others by the heat flux, and we gave that sum's delta function a Gaussian's standard deviation of 1.1 meV, which is four spacings of the lower half of the modes. The modes have Bose–Einstein statistics, and the structure is frozen at every temperature. Anharmonicity, the long free paths of sound waves, any electrons' heat and a film's interfaces are left out.", "known_error": "It usually reads low, and it failed its check on films. For about 55 bulk oxide glasses at room temperature, it gave a median 0.8 of the measured value, and 0.65 to 1.1 for eight in ten. About a quarter of those were measured as diffusivities, which we multiplied by our own heat capacities. For 19 oxide and nitride films the median was 0.8 too, but that range was 0.5 to 1.6, and it predicted the changes between one laboratory's films no better than assuming none. In–Zn and In–Ga–Zn oxides read 0.45 to 0.75, and no oxide of Hf or Zr could be checked. Other temperatures are nearly unchecked, and the cold values can be much lower still, as Si₃N₄'s was at 100 K.", "at_300_k_w_per_m_k": 0.925, "along_x_y_and_z_at_300_k_w_per_m_k": [0.959, 0.926, 0.892], "by_temperature_w_per_m_k": {"100 K": 0.449, "150 K": 0.634, "200 K": 0.767, "250 K": 0.86, "300 K": 0.925, "400 K": 1.0, "500 K": 1.05, "600 K": 1.07}}, "dielectric_response": {"method": "Perturbation theory in r²SCAN+rVV10 by our DFT code, on a shifted 2×2×2 mesh, with the ions' part from the harmonic modes at Γ. One soft mode can dominate that part in a cell.", "known_error": "These weren't themselves checked against measurements. In 356 oxide cells both constants were a median 2% above those of a method in VASP, whose static constant erred by about 25% against measured oxides. That one was 1.6 to 1.8 times too high for five of nine films with much La or Zr, and only 0.4 to 0.6 of the four highest measured constants, those of Nb₂O₅, SrTa₂O₆, LaLuO₃ and a bismuth borate.", "electronic_dielectric_constant": 4.48, "static_dielectric_constant": 21.3, "mean_born_charges_e": {"Hf": 4.94, "O": -2.52, "Y": 4.01, "Zr": 5.07}}, "notes_on_the_results": {"remarks": ["3 of the 6 melts showed Bragg peaks at first, and ended amorphous only when cooled again, faster."]}, "run_times": ["r²SCAN+rVV10 relaxation, perturbation theory with a field and Allen–Feldman sums in our DFT code (99 atoms): 756 s on 16 vCPUs (AMD EPYC)."]}